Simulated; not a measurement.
{"formula": "Ca2Rh4CuSb3", "space_group": "P-4m2", "property": "Bader charges", "method": {"name": "r²SCAN, with Bader's analysis of the density", "program": "our DFT code", "known_error": "In our tests on over 100 crystals, our DFT code's and VASP's mean charges of an element differed by 0.01 e in the median, and by about 0.3 e at most, in perchlorates, where our DFT code's match a calculation with all the electrons."}, "notes": ["Sites are numbered by element in the order of the structure's list, and are given only where an element's atoms differ by 0.05 e or more.", "A Bader charge is not an oxidation state: in a salt it's usually smaller, and in an alloy it also counts how the atoms share the space.", "Our own script averages the atoms' charges, and gives any maximum of the density on a bond between two like atoms of a non-metal or metalloid to those atoms.", "Electrons between the atoms, as in an electride, count as an atom's unless the density has a maximum there.", "The values leave out spin–orbit coupling."], "values": {"mean_charges_e": {"Ca": 1.44, "Rh": -0.78, "Cu": 0.03, "Sb": 0.07}, "charges_of_unlike_sites_e": {"Rh1": -0.58, "Rh2": -0.58, "Rh3": -0.98}, "mean_basin_volumes_Å3": {"Ca": 14.0, "Rh": 21.8, "Cu": 14.8, "Sb": 23.2}}, "structure": {"cell": {"a": 4.273, "c": 10.935}, "sites": [["Ca", "2g", 0, 0.5, 0.264], ["Rh", "1a", 0, 0, 0], ["Rh", "1b", 0.5, 0.5, 0], ["Rh", "2g", 0, 0.5, 0.6307], ["Cu", "1c", 0.5, 0.5, 0.5], ["Sb", "1d", 0, 0, 0.5], ["Sb", "2g", 0, 0.5, 0.8634]], "relaxed_in": "r²SCAN", "starting_structure": "a calculated one from the Alexandria database"}, "ground_state": {"method": "r²SCAN", "program": "our DFT code", "energy_above_hull_meV_per_atom": 38, "magnetic_order": "none"}, "run_times": {"this_property": ["Our DFT code, r²SCAN single point with Bader charges (10 atoms, 432 k-points): 43 s on 4 vCPUs (AMD EPYC)."]}}